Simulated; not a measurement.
{"formula": "Ru5Ir", "space_group": "P-62m", "property": "Bader charges", "method": {"name": "r²SCAN, with Bader's analysis of the density", "program": "our DFT code", "known_error": "In our tests on over 100 crystals, our DFT code's and VASP's mean charges of an element differed by 0.01 e in the median, and by about 0.3 e at most, in perchlorates, where our DFT code's match a calculation with all the electrons."}, "notes": ["A Bader charge is not an oxidation state: in a salt it's usually smaller, and in an alloy it also counts how the atoms share the space.", "Our own script averages the atoms' charges, and gives any maximum of the density on a bond between two like atoms of a non-metal or metalloid to those atoms.", "Electrons between the atoms, as in an electride, count as an atom's unless the density has a maximum there.", "The values leave out spin–orbit coupling."], "structure": {"cell": {"a": 4.693, "c": 4.278}, "sites": [["Ru", "2c", "1/3", "2/3", 0], ["Ru", "3g", 0.3353, 0, 0.5], ["Ir", "1a", 0, 0, 0]], "relaxed_in": "r²SCAN", "starting_structure": "a calculated one from the Alexandria database"}, "values": {"mean_charges_e": {"Ru": 0.08, "Ir": -0.41}, "mean_basin_volumes_Å3": {"Ru": 13.3, "Ir": 15.3}}, "ground_state": {"method": "r²SCAN", "program": "our DFT code", "energy_above_hull_meV_per_atom": 0, "magnetic_order": "none"}, "run_times": {"this_property": ["Our DFT code, r²SCAN single point with Bader charges (6 atoms, 1,452 k-points): 18 s on 4 vCPUs (AMD EPYC)."]}}